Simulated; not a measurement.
{"formula": "Ta3Rh4Cu", "space_group": "Pmma", "property": "orbital make-up of the electronic states", "method": {"name": "r²SCAN, with Löwdin's projections of the states", "program": "our DFT code", "known_error": "In our tests on 61 crystals, our DFT code and VASP agreed within 0.05 eV on a centre and 1 point on a share nine times in ten, but another choice of orbitals often changes a share by 10 to 60% of itself, and typically moves a centre by 0.1 eV, or by 0.3 for an early metal's d and 0.7 for a metal's p."}, "notes": ["Our DFT code projects the states on free atoms' orbitals, made orthogonal by Löwdin's method, and our own script averages over energy, so counts and shares are approximate.", "A shell's centre is the mean energy of the middle 80% of its filled states, over all its element's atoms, and its marks are the means around their 10% and 90% points. Its count includes its share of the bonds, so a formally empty shell has one too.", "Energies are from the Fermi level, and states are counted down to −12 eV, or −17 for Ta 5d. A shell may have gaps between its marks, so its centre is a mean and needn't be a level. Weight in a distant band can pull a mark far out, and the centre too.", "Densities of states are of both spins, and are converged to about 5%, except beside narrow peaks and in dips. Those at the Fermi level are averaged over about 0.1 eV, so beside a steep edge they take in its tail.", "The rest of the states lies in shells that aren't named, such as most elements' outer s, or in no orbital, as between the atoms. Most metals' empty p shells aren't projected on, so their neighbours' counts and shares take in part of that weight.", "These states are calculated without spin–orbit coupling, which would split Ta 5d."], "values": {"filled_shells": {"Ta 5d": {"electrons_per_atom": 3.9, "centre_eV": -2.96, "lower_mark_eV": -5.3, "upper_mark_eV": -0.4}, "Rh 4d": {"electrons_per_atom": 8.3, "centre_eV": -3.14, "lower_mark_eV": -5.1, "upper_mark_eV": -1.1}, "Cu 3d": {"electrons_per_atom": 9.7, "centre_eV": -3.01, "lower_mark_eV": -4.5, "upper_mark_eV": -1.7}}, "states_at_the_fermi_level_per_eV_per_atom": 0.58, "mean_states_per_eV_per_atom_in_ranges_from_the_fermi_level": {"−1.5 to 0 eV": 0.86, "−0.3 to 0 eV": 0.69, "0 to 0.3 eV": 0.52, "0 to 1.5 eV": 0.62}, "shares_at_the_fermi_level_percent": {"Ta 5d": 50, "Rh 4d": 34, "Cu 3d": 3, "the rest": 13}, "states_at_the_fermi_level_per_eV_per_atom_of_its_element": {"Ta 5d": 0.78, "Rh 4d": 0.4, "Cu 3d": 0.13}}, "structure": {"cell": {"a": 8.976, "b": 5.653, "c": 4.704}, "sites": [["Ta", "2a", 0, 0, 0], ["Ta", "2e", 0.25, 0, 0.4], ["Ta", "2f", 0.25, 0.5, 0.3493], ["Rh", "4h", 0, 0.2543, 0.5], ["Rh", "4k", 0.25, 0.2566, 0.8744], ["Cu", "2b", 0, 0.5, 0]], "relaxed_in": "r²SCAN", "starting_structure": "a calculated one from the Alexandria database"}, "ground_state": {"method": "r²SCAN", "program": "our DFT code", "energy_above_hull_meV_per_atom": 51, "magnetic_order": "none"}, "notes_on_the_results": {"notes": ["Within 1.5 eV of the Fermi level the density of states, per eV and atom and averaged over about 0.1 eV, is highest (1.03) at −1.30 eV. Within 1.5 eV of the Fermi level it is lowest (0.49) at +0.25 eV."]}, "run_times": {"this_property": ["Our DFT code, r²SCAN single point with density of states (16 atoms, 224 k-points, 1,344-point k-mesh for the density of states): 78 s on 16 vCPUs (Intel Xeon)."]}}